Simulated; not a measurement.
{"formula": "Rb3Y3TiS8", "space_group": "R-3m", "property": "band gap", "method": {"name": "HSE06, without phonons or spin–orbit coupling, but for the values that name the coupling", "program": "dft", "known_error": "In our tests on 150 semiconductors to which it gave 1 to 4 eV, HSE06 missed the measured gap by 0.3 eV on average, and was up to about 1 eV too narrow in ionic ones."}, "values": {"band_gap_eV": 2.26, "gap_type": "direct", "valence_top_at": "Γ", "conduction_bottom_at": "Γ", "least_direct_gap_eV": 2.26, "band_gap_with_spin_orbit_eV": 2.22}, "structure": {"cell": {"a": 7.819, "c": 23.229}, "sites": [["Rb", "9d", 0.5, 0, 0.5], ["Y", "9e", 0.5, 0, 0], ["Ti", "3a", 0, 0, 0], ["S", "6c", 0, 0, 0.2685], ["S", "18h", 0.1528, 0.8472, 0.0604]], "relaxed_in": "r²SCAN+rVV10", "starting_structure": "a calculated one from the Alexandria database"}, "ground_state": {"method": "r²SCAN+rVV10", "program": "dft", "energy_above_hull_meV_per_atom": 34, "band_gap_eV": 1.52, "magnetic_order": "none"}, "notes_on_the_results": {"notes": ["The gap with spin–orbit coupling is HSE06's, less the 0.04 eV that the coupling takes from the gap in r²SCAN on this structure."]}, "run_times": {"this_property": ["HSE06 single point with band energies (15 atoms, 25 k-points, bands at 3 k-points): 12 s on 16 vCPUs (AMD EPYC).", "r²SCAN single point, 2 runs (15 atoms): 8 s (25 k-points) and 15 s (100 k-points) on 4 vCPUs (Intel Xeon).", "r²SCAN single point with band energies (15 atoms, 25 k-points, bands at 38 k-points): 3 s on 16 vCPUs (AMD EPYC).", "r²SCAN single point with band energies (15 atoms, 25 k-points, bands at 3 k-points): 8 s on 4 vCPUs (Intel Xeon).", "r²SCAN+SOC single point with band energies (15 atoms, 25 k-points, with a search for the band edges over many further k-points): 6 s on 16 vCPUs (AMD EPYC).", "Together these used 7.7 vCPU-minutes.", "Of these, the runs added for a study of the band edges with spin–orbit coupling (methods run: r²SCAN, r²SCAN+SOC) used 4.5 vCPU-minutes.", "A calculation may also rest on runs that weren't added for it."]}}